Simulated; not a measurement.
{"film": "amorphous MgSiO₃", "gas": "Kr", "method": "Plane-wave PAW DFT in VASP 6.6.1, at Γ, in fixed periodic cells with one neutral molecule or atom of the gas. The learned potential PET-MAD-S 1.6, with D3, proposed the sites and paths, and chose the optimiser's steps. Any structure here was then relaxed on r²SCAN+rVV10's own forces, with a cutoff of 400 eV and VASP's standard PAW datasets for most non-metals. Those settings also gave the vibrations, and leave multiple bonds such as N₂'s about 1% too long. Energies are single points at those structures, with more accurate datasets and a cutoff of 600 eV, in r²SCAN+rVV10, rev-vdW-DF2, PBE0-D3(BJ) and r²SCAN. The last lacks long-range dispersion, and any of them may prefer another site or path than the first's. Spin is assumed to be absent. Energies have no zero-point or thermal term, unless they say so.", "cells": "The film is modelled by 5 periodic cells, with no surface, which were chosen from 8 for a low energy and a wide gap. They were quenched from the melt, with springs to keep hot anions from pairing: 5 by the learned potential NEP89, under 1 GPa, at a median of about 9 K/ps. The learned potential PET-MAD-S 1.6 then annealed each briefly and kept whichever of 210 or more local disturbances lowered it, and r²SCAN+rVV10 relaxed it to zero stress. This case tried 5 of them, with their atoms relaxed again in VASP.", "check_against_measurements": "This case has no verdict of its own. r²SCAN+rVV10's medians, with zero-point energy, were compared with measurements by marks that were set beforehand. Plain, melt-quenched amorphous SiO₂ passes, against silica glass. For He, Ne, H₂, O₂, Ar and N₂ the barriers to diffusion are off by 0.11 eV (14%) on average, and the permeabilities, at 200 to 1,000 °C, by a factor of 5. With Kr too, the permeabilities' activation energies are off by 0.16 eV (19%). Ar's barriers are too high, and O₂'s and N₂'s too low. SiO₂ of ordinary density that was built by bond switching is too open: its permeabilities are about 30 times too high, and their activation energies just miss their mark of 25%. A looser set of four barriers to diffusion, whose real films may differ from these cells, is off by 44%, and misses its mark of 35%. He's in amorphous ZrSiO₄ is within 1%, and water's is too low by under 10% in SiO₂ and by about a quarter in porous SiCOH, but H₂'s in hydrogenated carbon is six times too high. Against membranes that probably have pores or defects, with no mark, the activation energies of He and H₂ in SiC:H are six to eight times too high, and in the most methylated SiCOH, He's is about 20% too high and CO₂'s a third of the measured one. So a deposited film may pass a gas far more easily than these cells do.", "known_errors": "These are of the barrier to permeation in r²SCAN+rVV10, with percentages of the values' mean size. A case's cells scatter by 0.42 eV (37%) on average, as a standard deviation, so a median of five is itself rough. In cells of 22 films, nearly all of light elements, eight k-points or single points in a second code (our DFT code) each moved it by under 0.01 eV (under 1%) on average. Relaxing at the final settings moved it by 0.02 eV (1%), mostly through one cell that fell by a fifth. In the learned potential, eight copies of the cell with one molecule lowered it by 0.04 eV (3%) on average, and by up to 0.12 eV, in the 20 that converged. A harder search from another seed gave the same value, to 0.03 eV, in 24 of 28 cells, a lower one in two, a higher one in one, and no path in one. ", "film_alone": {"atoms_in_a_cell": {"Mg": 22, "O": 66, "Si": 22}, "density_g_per_cm3": 2.81, "median_gap_at_Γ_eV": {"r²SCAN+rVV10": 4.24, "rev-vdW-DF2": 3.65, "PBE0-D3(BJ)": 6.2, "r²SCAN": 4.34}}, "definitions": "A cell's path is the lowest that was found on which the gas can go on without end, in any one direction, through the periodic film. A window is a narrow place between two voids, and a top is a maximum of the energy along a path. The barrier to permeation is the highest top's energy minus the free gas's, and is negative where the whole path lies below that. The barrier to diffusion is that top's energy minus the cell's lowest site's, for a gas that has come to equilibrium among the sites. The gas has to stay whole, with no new covalent bond, though it may bind to a metal's ion, and H₂O, NH₃, HF and H₂ to any cation. Nothing here includes pinholes, cracks, grain boundaries, pores wider than a cell or transport after a reaction, any of which can carry far more in a real film. The potential searched the windows, dropping any hop in which the gas reacts, and it alone shows that a path joins up. DFT converged those of its tops that could be the highest, and their rivals, and then relaxed to both sides of the highest. A ring is a loop of the film's bonds at that top. The gas is followed in straight lines from the top to the minima on both sides, and may cross the smallest ring well before or after the top, which counts only if that ring is still whole. A larger ring is also named if one was found around the gas at the top. A top's lowest vibration is taken for the one along the path, and is left out. The gas's vibrations are harmonic, with the film held. One whose force constant is negative or under 0.05 eV/Å² is listed as soft, and is raised to that wherever it's used. The film's strain energy is that of its atoms as they stand, with the gas taken away, minus the relaxed film's. Two of the film's atoms count as bonded up to 0.33 Å beyond their covalent radii's sum, but not a metal to a metal, Si or Ge, nor two cations that only share an edge. A bond is listed as broken or made only if their distance also changes by more than 0.5 Å.", "cells_with_a_value": 5, "doubts": ["Some of these results are doubtful; see the notes after them."], "median_barrier_to_permeation_eV": {"r²SCAN+rVV10": 4.19, "rev-vdW-DF2": 4.32, "PBE0-D3(BJ)": 4.11, "r²SCAN": 4.51}, "methods_with_dispersion_agree_on_that": {"on_the_sign": true, "spread_eV": 0.21, "as_a_percent_of_r²SCAN+rVV10's": 5}, "median_barrier_to_diffusion_eV": {"r²SCAN+rVV10": 3.77, "rev-vdW-DF2": 3.59, "PBE0-D3(BJ)": 3.72, "r²SCAN": 3.77}, "r²SCAN+rVV10's_medians_with_the_gas's_zero-point_energy_eV": {"permeation": 4.21, "diffusion": 3.77}, "rough_permeability": {"about": "By transition-state theory at each cell's highest top alone: (kT/h) × (q_top/q_gas) × exp(−E/kT) × L²/(3V) ÷ RT. E is the barrier to permeation with no zero-point energy, L the path's repeat and V the cell's volume. q_top is the partition function of the gas's vibrations there, less the lowest, and q_gas the free ideal gas's in a unit volume, both from the bottoms of their wells. Every method takes r²SCAN+rVV10's vibrations. For a dilute gas, the flux through a film is this times the difference in pressure, divided by the thickness. It leaves out other paths and tops, tunnelling, the film's own motion and any change in the film on heating. It's therefore uncertain by a power of ten at best, and by many where the barrier is high, the film is cold or the cells differ.", "median_log10_of_mol_per_m_s_Pa": {"25 °C": {"r²SCAN+rVV10": -85.7, "rev-vdW-DF2": -87.9, "PBE0-D3(BJ)": -84.4, "r²SCAN": -91.2}, "200 °C": {"r²SCAN+rVV10": -59.4, "rev-vdW-DF2": -60.7, "PBE0-D3(BJ)": -58.6, "r²SCAN": -62.9}, "400 °C": {"r²SCAN+rVV10": -46.1, "rev-vdW-DF2": -46.9, "PBE0-D3(BJ)": -45.5, "r²SCAN": -48.5}, "900 °C": {"r²SCAN+rVV10": -32.6, "rev-vdW-DF2": -33.0, "PBE0-D3(BJ)": -32.2, "r²SCAN": -34.0}}, "r²SCAN+rVV10's_in_each_cell": {"25 °C": [-85.7, -84.6, -87.2, -89.5, -80.5], "200 °C": [-59.4, -58.7, -60.3, -61.8, -56.1], "400 °C": [-46.1, -45.6, -46.7, -47.8, -43.7], "900 °C": [-32.6, -32.4, -32.8, -33.6, -31.2]}}, "by_cell": {"cell 1": {"search": "The potential tried 71 windows and relaxed 121 hops among 57 sites, in 64,209 force calls. The path repeats after 10.9 Å. DFT was run at 6 of its 10 tops, and at 3 of rival paths.", "highest_top": {"energy_above_the_free_gas_eV": {"r²SCAN+rVV10": 4.19, "rev-vdW-DF2": 4.32, "PBE0-D3(BJ)": 4.11, "r²SCAN": 4.51}, "r²SCAN+rVV10": {"it_is": "a converged saddle", "zero-point_energy_above_the_free_gas's_eV": 0.02, "gas's_wavenumbers_per_cm": [170, 190], "nearest_contacts_Å": "Kr···Mg 2.59, Kr···Mg 2.66, Kr···Mg 2.67, Kr···O 2.68, Kr···O 2.69, Kr···O 2.78", "gas's_Bader_charge": -0.02, "from_its_centre_to_the_untouched_film's_nearest_atom_Å": 1.19, "film's_largest_move_Å": "Mg 1.50", "film's_strain_energy_eV": 2.71, "film's_bonds_changed": {"broken": {"Mg–O": 5}, "made": {"Mg–O": 4}}, "film's_atoms_within_4_Å_of_that_centre": "Mg -2.34 0.20 -1.11; Mg 0.03 -2.23 -1.44; Mg 0.71 1.26 2.24; O 0.78 -2.55 0.30; O 2.42 -0.65 -0.97; O 0.64 2.59 0.79; O -1.15 1.06 -2.33; O -1.32 0.77 2.44; O -2.25 1.81 0.07; O 2.51 0.43 1.48; O -1.93 -1.71 -1.49; Si 3.34 -0.21 0.27; Si -2.34 1.84 1.68; Mg -1.51 2.87 -1.40; O -3.39 -1.17 0.55; Si 0.30 -3.27 1.58; O -1.06 -2.66 2.36; Si 1.88 3.32 0.17; O 1.50 -1.96 -2.97; Si -0.30 1.56 -3.58; Mg -2.91 -0.66 2.55; Si 2.85 -1.19 -2.44"}}, "barrier_to_diffusion_eV": {"r²SCAN+rVV10": 3.85, "rev-vdW-DF2": 3.85, "PBE0-D3(BJ)": 3.8, "r²SCAN": 3.83}, "the_step_across_that_top_in_r²SCAN+rVV10": {"gas's_move_Å": 2.2, "film's_largest_move_Å": 1.4, "smallest_ring_found_that_the_gas_passes_through": "Mg₃Si₃O₆", "top_above_the_minima_on_its_two_sides,_at_the_relaxations'_settings_eV": [0.65, 0.26]}}, "cell 2": {"search": "The potential tried 71 windows and relaxed 87 hops among 49 sites, in 61,049 force calls. The path repeats after 11.0 Å. DFT was run at 4 of its 5 tops, and at 2 of rival paths.", "highest_top": {"energy_above_the_free_gas_eV": {"r²SCAN+rVV10": 4.12, "rev-vdW-DF2": 4.05, "PBE0-D3(BJ)": 4.05, "r²SCAN": 4.47}, "r²SCAN+rVV10": {"it_is": "a converged saddle", "zero-point_energy_above_the_free_gas's_eV": 0.03, "gas's_wavenumbers_per_cm": [180, 230], "nearest_contacts_Å": "Kr···O 2.57, Kr···Mg 2.58, Kr···O 2.67, Kr···O 2.68, Kr···O 2.77, Kr···O 2.78", "gas's_Bader_charge": -0.02, "from_its_centre_to_the_untouched_film's_nearest_atom_Å": 1.69, "film's_largest_move_Å": "O 0.98", "film's_strain_energy_eV": 1.79, "film's_bonds_changed": {"broken": {"Mg–O": 7}, "made": {"Mg–O": 5}}, "film's_atoms_within_4_Å_of_that_centre": "O 0.84 1.99 -1.40; Mg -2.19 -0.97 -0.94; O -1.93 1.11 -1.47; O 1.30 -1.56 1.75; O -1.38 -2.38 0.37; O -0.05 0.43 2.74; Si 1.47 -0.06 2.36; Si 0.03 -2.52 1.19; Si -0.62 1.94 -1.98; O 2.34 0.89 1.39; O -0.88 -1.44 -2.38; Mg 2.55 1.32 -0.70; O 2.25 -2.00 -1.77; Mg 0.42 -2.91 -1.92; O 0.96 -3.45 0.22; O -0.43 1.15 -3.49; Si -0.95 1.66 3.29; Si -1.09 -0.43 -3.63; O -2.19 2.19 2.28"}}, "barrier_to_diffusion_eV": {"r²SCAN+rVV10": 4.1, "rev-vdW-DF2": 3.91, "PBE0-D3(BJ)": 4.05, "r²SCAN": 4.12}, "the_step_across_that_top_in_r²SCAN+rVV10": {"gas's_move_Å": 5.0, "film's_largest_move_Å": 0.6, "smallest_ring_found_that_the_gas_passes_through": "Mg₂Si₃O₅", "top_above_the_minima_on_its_two_sides,_at_the_relaxations'_settings_eV": [0.7, 3.41]}}, "cell 3": {"search": "The potential tried 70 windows and relaxed 107 hops among 56 sites, in 51,299 force calls. The path repeats after 11.2 Å. DFT was run at 4 of its 13 tops, and at 5 of rival paths.", "highest_top": {"energy_above_the_free_gas_eV": {"r²SCAN+rVV10": 4.29, "rev-vdW-DF2": 4.33, "PBE0-D3(BJ)": 4.24, "r²SCAN": 4.66}, "r²SCAN+rVV10": {"it_is": "a converged saddle", "zero-point_energy_above_the_free_gas's_eV": 0.02, "gas's_wavenumbers_per_cm": [140, 180], "nearest_contacts_Å": "Kr···O 2.61, Kr···O 2.72, Kr···Mg 2.78, Kr···O 2.89, Kr···O 2.89, Kr···Mg 2.90", "gas's_Bader_charge": -0.02, "from_its_centre_to_the_untouched_film's_nearest_atom_Å": 1.11, "film's_largest_move_Å": "O 1.68", "film's_strain_energy_eV": 3.24, "part_of_that_which_stays_once_the_film_is_relaxed_without_the_gas_eV": 0.05, "film's_bonds_changed": {"broken": {"Mg–O": 8}, "made": {"Mg–O": 5, "Si–O": 1}}, "film's_atoms_within_4_Å_of_that_centre": "O -0.03 1.50 2.13; O 1.00 0.97 -2.34; Mg 1.26 2.35 -0.80; O 1.49 -1.89 -1.60; O -2.54 -1.11 -0.82; Mg -2.66 0.84 -0.79; O -1.26 -2.25 1.36; O 0.40 -0.96 2.91; O 1.37 -2.59 1.02; O -1.59 1.60 -2.17; Si 0.20 -2.32 2.09; Si 0.99 0.58 2.94; Si -0.44 0.93 -3.09; Si -2.59 -2.09 0.46; O 2.51 0.35 2.29; Mg -0.25 -2.46 -2.39; Si 2.25 -2.60 -0.35; O -3.20 0.80 1.05; O -1.02 -0.64 -3.46; Mg 2.37 -0.52 -2.76; O 0.16 3.83 -0.25; O -1.95 3.07 1.22; O 3.57 -1.61 -0.06"}}, "barrier_to_diffusion_eV": {"r²SCAN+rVV10": 3.18, "rev-vdW-DF2": 3.05, "PBE0-D3(BJ)": 3.16, "r²SCAN": 3.2}, "the_step_across_that_top_in_r²SCAN+rVV10": {"gas's_move_Å": 1.5, "film's_largest_move_Å": 2.6, "smallest_ring_found_that_the_gas_passes_through": "Mg₃Si₅O₈", "larger_ring_found_around_the_gas_at_the_top": "Mg₃Si₆O₉", "top_above_the_minima_on_its_two_sides,_at_the_relaxations'_settings_eV": [0.48, 1.34]}}, "cell 4": {"search": "The potential tried 70 windows and relaxed 130 hops among 59 sites, in 63,752 force calls. The path repeats after 10.8 Å. DFT was run at 4 of its 9 tops, and at 8 of rival paths.", "highest_top": {"energy_above_the_free_gas_eV": {"r²SCAN+rVV10": 4.4, "rev-vdW-DF2": 4.43, "PBE0-D3(BJ)": 4.33, "r²SCAN": 4.75}, "r²SCAN+rVV10": {"it_is": "a converged saddle", "zero-point_energy_above_the_free_gas's_eV": 0.03, "gas's_wavenumbers_per_cm": [170, 250], "nearest_contacts_Å": "Kr···O 2.55, Kr···O 2.58, Kr···O 2.60, Kr···Si 2.71, Kr···Mg 2.75, Kr···O 2.78", "gas's_Bader_charge": -0.04, "from_its_centre_to_the_untouched_film's_nearest_atom_Å": 1.49, "film's_largest_move_Å": "Mg 1.59", "film's_strain_energy_eV": 1.91, "part_of_that_which_stays_once_the_film_is_relaxed_without_the_gas_eV": 0.16, "film's_bonds_changed": {"broken": {"Mg–O": 2}, "made": {"Mg–O": 6}}, "film's_atoms_within_4_Å_of_that_centre": "O 2.46 0.34 0.58; O -2.00 -1.62 0.25; O 1.02 1.93 -1.41; Si -2.63 -0.37 -0.52; Mg -1.05 -1.50 2.05; O -1.98 0.08 -1.96; Si 2.21 1.72 -0.27; O 0.01 0.15 2.83; O 0.73 -2.51 1.23; O -2.75 1.02 0.39; Mg 2.55 -1.71 0.44; Mg -0.74 1.94 -2.34; Mg -0.46 -1.10 -2.97; Mg 1.60 1.38 2.41; O -0.26 -2.79 -1.88; O 1.82 2.76 0.93; Mg -1.08 -3.36 -0.19; O -1.70 3.10 -0.79; O 0.28 0.73 -3.65; O 1.62 -1.74 -3.00; Si -3.06 2.52 -0.09"}}, "barrier_to_diffusion_eV": {"r²SCAN+rVV10": 3.77, "rev-vdW-DF2": 3.59, "PBE0-D3(BJ)": 3.72, "r²SCAN": 3.77}, "the_step_across_that_top_in_r²SCAN+rVV10": {"gas's_move_Å": 4.0, "film's_largest_move_Å": 0.6, "smallest_ring_found_that_the_gas_passes_through": "Mg₃Si₂O₅", "top_above_the_minima_on_its_two_sides,_at_the_relaxations'_settings_eV": [2.27, 0.94]}}, "cell 5": {"search": "The potential tried 70 windows and relaxed 166 hops among 57 sites, in 73,034 force calls. The path repeats after 10.9 Å. DFT was run at 3 of its 6 tops, and at 9 of rival paths.", "highest_top": {"energy_above_the_free_gas_eV": {"r²SCAN+rVV10": 3.89, "rev-vdW-DF2": 3.78, "PBE0-D3(BJ)": 3.88, "r²SCAN": 4.27}, "r²SCAN+rVV10": {"it_is": "a converged saddle", "zero-point_energy_above_the_free_gas's_eV": 0.02, "gas's_wavenumbers_per_cm": [110, 220], "nearest_contacts_Å": "Kr···O 2.58, Kr···O 2.70, Kr···Mg 2.71, Kr···Si 2.88, Kr···O 2.90, Kr···O 2.91", "gas's_Bader_charge": -0.02, "from_its_centre_to_the_untouched_film's_nearest_atom_Å": 1.56, "film's_largest_move_Å": "O 1.62", "film's_strain_energy_eV": 2.57, "film's_bonds_changed": {"broken": {"Mg–O": 5}, "made": {"Mg–O": 5}}, "film's_atoms_within_4_Å_of_that_centre": "O -2.48 -0.40 0.60; O 2.64 0.02 -0.57; Mg 2.14 1.14 1.21; Si 2.07 1.33 -1.50; O 1.04 0.80 -2.59; O -2.06 1.99 -0.53; Mg -2.20 1.31 1.41; O -0.67 -2.62 1.11; O 1.68 2.40 -0.35; O 1.82 -0.55 2.35; Si -2.12 -1.86 1.11; O -2.04 -1.48 -2.10; Mg 1.16 -2.46 1.86; Mg -2.96 0.46 -1.37; Si 2.92 -1.65 -0.74; O 1.75 -2.70 -1.39; O 3.00 -2.29 0.78"}}, "barrier_to_diffusion_eV": {"r²SCAN+rVV10": 3.13, "rev-vdW-DF2": 2.72, "PBE0-D3(BJ)": 3.2, "r²SCAN": 3.19}, "the_step_across_that_top_in_r²SCAN+rVV10": {"gas's_move_Å": 7.0, "film's_largest_move_Å": 1.4, "smallest_ring_found_that_the_gas_passes_through": "Mg₄Si₃O₇", "top_above_the_minima_on_its_two_sides,_at_the_relaxations'_settings_eV": [1.02, 1.42]}}}, "notes_on_the_results": {"doubts": ["The search in cell 1 stopped at its limit, so a lower path is more likely to have been missed there.", "At cell 2's highest top, the film has settled 0.31 eV below its first form, even with the gas taken out, so that energy counts from the settled film.", "At cell 2's lowest site, the film has settled 0.09 eV below its first form, even with the gas taken out, so that energy counts from the settled film.", "The search in cell 3 stopped at its limit, so a lower path is more likely to have been missed there.", "In cell 4, r²SCAN+rVV10 confirmed no saddle at 3 of the path's tops, and slid well aside and below the proposal there, so the value may be too low.", "The search in cell 4 stopped at its limit, so a lower path is more likely to have been missed there.", "The search in cell 5 stopped at its limit, so a lower path is more likely to have been missed there."]}, "run_times": ["r²SCAN+rVV10 relaxation and vibrations of the free gas, in VASP (1 atoms): 47 s on 16 vCPUs (AMD EPYC).", "single points in r²SCAN+rVV10, then rev-vdW-DF2, then r²SCAN, then PBE0-D3(BJ), in VASP, 18 runs (1 to 111 atoms): 177 to 1,423 s each on 16 vCPUs (AMD EPYC, Intel Xeon).", "r²SCAN+rVV10 relaxation of the film alone, in VASP, 15 runs (110 atoms): 108 to 1,250 s each on 16 vCPUs (AMD EPYC, Intel Xeon).", "the search for sites and paths with the learned potential PET-MAD-S 1.6, 5 runs (111 atoms): 7,750 to 10,975 s each on 16 vCPUs (AMD EPYC).", "r²SCAN+rVV10 relaxation of the gas at a site, in VASP, 10 runs (111 atoms): 145 to 349 s each on 16 vCPUs (AMD EPYC, Intel Xeon).", "r²SCAN+rVV10 search for the saddle at a top, in VASP, 48 runs (111 atoms): 303 to 2,851 s each on 16 vCPUs (AMD EPYC, Intel Xeon).", "r²SCAN+rVV10 relaxations from both sides of the highest top, in VASP, 5 runs (111 atoms): 1,146 to 1,635 s each on 16 vCPUs (AMD EPYC, Intel Xeon).", "single points in r²SCAN+rVV10, in VASP, 10 runs (110 atoms): 183 to 292 s each on 16 vCPUs (AMD EPYC, Intel Xeon).", "r²SCAN+rVV10 vibrations of the gas in the held film, in VASP, 10 runs (111 atoms): 355 to 554 s each on 16 vCPUs (AMD EPYC, Intel Xeon)."]}